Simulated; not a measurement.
{"defect": "a vacancy of Al", "passivant": "2 H", "place": "1.8 Å into the amorphous Al₂O₃ from interface 1, amorphous InGaZnO₄ under amorphous Al₂O₃", "stack": "amorphous Al₂O₃ on amorphous InGaZnO₄", "series": ["H at one Al vacancy (at Al182, a vacancy of Al) in a stack of amorphous Al₂O₃ on amorphous InGaZnO₄, by the number of passivating atoms"], "model": "The clean cell has 270 atoms and is 11.0 × 11.0 Å in the plane. It repeats 14 Å of amorphous InGaZnO₄ and 11 Å of amorphous Al₂O₃, with no vacuum. The periodic stack has 14 Å of amorphous InGaZnO₄ and 11 Å of amorphous Al₂O₃, with two abrupt interfaces and no hydrogen. Both glasses were melted and quenched together, with walls to keep their cations from mixing, on the learned potential NEP89, and then annealed on the learned potential PET-MAD, while a restraint kept the layers from polarising along the normal. This one was chosen from 8 that r²SCAN relaxed, by their energies, gaps, built-in fields and odd coordinations. r²SCAN aged it by keeping whichever of 630 local disturbances lowered it, and relaxed its atoms and its period at a fixed area. The disorder of so small a cell leaves a built-in field of about 0.4 V/nm in the amorphous InGaZnO₄, in r²SCAN. It is one model of many possible local structures.", "method": "Plane-wave PAW DFT in our DFT code, with waves that fade out about a cutoff of 510 eV and end at 561, the one k-point (¼, ¼, ¼) and 0.01 eV of Gaussian smearing. The meta-GGA r²SCAN and the screened hybrid HSE06 each relaxed all the atoms, at a fixed lattice. The learned potential PET-MAD, which knows no charge, relaxed 118 starts of the bare defect and 102 with the passivant, and proposed their forms. Rough neutral single points, and then the relaxed states' orbitals, suggested which charges could be stable with the Fermi level between about 0.0 and 4.2 eV on HSE06's scale below. No charge past ±4 was tried, nor past ±2 in a cell that differs from the clean one only by an O atom or an added H. r²SCAN relaxed the likeliest forms, and any that were built by rule, with the charge +1, 0, −1, −2 or −3 when bare and +2, +1, 0 or −1 with the passivant. In each charge that the bare defect or the passivated one held, it also relaxed any new form among the lowest two that another learned potential found from those forms and 32 or more distortions. For the bare and the passivated defect that search had two rounds, whose starts and forms are counted together, repeats included. The second had more and other distortions, and handed up to twice as many forms to r²SCAN. HSE06 relaxed the lowest of them, and further starts. Each charge's lowest state was then solved again with a free spin and a search for lower electronic states. A charge counts only if it stays at the defect, and its periodic images are removed by this study's own solution of Komsa and Pasquarello's model for layered dielectrics. The single points are only of the charges that HSE06 holds. So small a cell can't show a shallow level. A layer's band edges are calculated apart, in the same functional on a k-mesh, and lined up by the potential at its inner atoms. They are the bulk material's, and lack a thin layer's confinement, though a monolayer's are those of the lone sheet. A crystal's have r²SCAN's shift from spin–orbit coupling, which nothing else has, and a glass's lie in the tails of its bands. No energy has vibrations or temperature.", "known_errors": "Against 10 measured activation energies of H₂'s reaction with dangling bonds and of the H's loss, with zero-point terms, HSE06 was 0.35 eV off on average (16% of their size). That missed our marks, but beat predicting no change between like cases. The others' mean misses were: HISS 0.36 eV (17%), r²SCAN 0.39 eV (18%). At the Si and Ge of a channel, its barriers counted from H₂ in the gas were on average 0.33 eV too low (21%), and its energies to free an H atom 0.48 eV too high (18%). Some of the measured barriers count from H₂ dissolved in the oxide, which could move that first error by 0.1 eV (6%) either way. Those are all in Si, SiGe, SiC or SiO₂, and no other material's, passivant's or step's energy was checked. r²SCAN's anharmonic X–H stretches were on average 2.6% from 12 measured ones, some of them on free surfaces. That failed our check, as it did no better between like cases than predicting no change. Against 10 measured levels of dangling bonds at Si and SiC under SiO₂, HSE06 was 0.58 eV off on average (28% of the gap). That failed our check, as it did no better between like cases than predicting no change. On Si its +1/0 levels were on average 0.31 eV too low (28%), and its 0/−1 levels 0.13 eV too high (12%). On SiC those of a C adatom over a second-layer C, which may not be the measured centre, were 2.01 eV too high (62%). Against 46 measured levels of main-group defects in bulk crystals, placed in the middle of such stacks' channels, HSE06 gave a value for 43, and was 0.13 eV off on average (7% of the gap). That missed our marks, but beat predicting no change between like cases. Against 24 measured levels of transition metals placed likewise, HSE06 was 0.18 eV off on average (13% of the gap). That passed our check. Against 9 measured levels in insulators, which are less surely assigned, HSE06 gave a value for 7, and was 0.54 eV off on average (8% of the insulator's calculated gap), mostly too low. That missed our marks, but beat predicting no change between like cases. Against 36 measured valence offsets at insulators, HSE06 was 0.73 eV off on average (36% of their size), mostly too low. That missed our marks, but beat predicting no change between like cases. HSE06's isotropic hyperfine couplings were a median of 22% from 9 measured ones. That missed our marks, but beat predicting no change between like cases. This stack's HSE06 barrier for holes from amorphous InGaZnO₄ into amorphous Al₂O₃, as a mean over its interfaces, is 1.21 eV (127%) under one laboratory's measurement, and has the opposite sign, so which side's band edge is the higher is probably wrong here. A 4×4 k-mesh moved r²SCAN's formation energies of seven defects by up to 0.03 eV (about 1%) in a stack on Si that is 12 Å wide, and a Si vacancy's by 0.18 eV (about 5%) in one of 11 Å. The search for forms had one round unless the method says two, and it can miss a lower one, above all in a glass. After one round, a harder search put some charge over 0.1 eV lower in r²SCAN in 18 of 70 random defects, by 0.55 eV on average (19% of those formation energies) and up to 1.3. After two, a third round did so in 8 of 50 others, by 0.47 eV on average (23% of those formation energies) and up to 1.0. A state with fewer than two unpaired electrons had our DFT code's light search for lower electronic states, and its standard one lowered none of 180 such states. In 139 defects, VASP's r²SCAN levels on the same structures differed by 0.02 eV on average (0.8% of the first layer's HSE06 gap). In 73 cases drawn at random, a wider search from another seed found a passivated form over 0.1 eV lower in r²SCAN for 21, by up to 3.44 eV (74% of its binding energy). In 69 cases, VASP's r²SCAN binding energy on the same structures differed by 0.03 eV on average (0.5%).", "notes": ["The lone interstitial: In HSE06's charge +1 it brings the new bonds Ga9–O96, In21–O72, In39–O117 and O251–H271.", "In HSE06 the valence band of amorphous Al₂O₃ reaches into the gap of amorphous InGaZnO₄, to 0.32 eV, so a level or a Fermi level under that lies in that band.", "Bare: In HSE06 these atoms have left their sites in the clean stack, by up to 2.7 Å: in charge −2 and −3, Ga14. The energies and levels of such a charge include that rearrangement.", "Bare: In charge 0 and −2 the atoms ended in different forms in HSE06 and r²SCAN, so part of their difference is one of structure.", "Bare: The defect may have further levels in its own layer's wider gap, since a charge whose orbital lies in the bands of amorphous InGaZnO₄ can't be kept on it here.", "Bare: A level within about 1 eV of an edge of amorphous Al₂O₃ may be that of a carrier which the glass traps by itself, beside the defect.", "With the passivant: The defect may have further levels in its own layer's wider gap, since a charge whose orbital lies in the bands of amorphous InGaZnO₄ can't be kept on it here.", "With the passivant: A level within about 1 eV of an edge of amorphous Al₂O₃ may be that of a carrier which the glass traps by itself, beside the defect."], "conventions": "Edges, levels and orbitals count from each functional's own valence edge of amorphous InGaZnO₄, where that layer comes nearest to the bare defect, though a lone interstitial inside that layer counts from the edge at its own place. A built-in field makes that edge vary with depth, which moves any energy that changes the charge. A binding energy is what it takes to remove the passivant, and a reaction energy is negative where passivation gives energy off. An energy at an edge or at mid-gap has the Fermi level there in amorphous InGaZnO₄, and each defect in its lowest held charge. Atoms keep their numbers in the clean stack, added ones follow those, and z runs across the layers. Each near atom is at its periodic image nearest the defect, so a bond may cross the cell's edge. An IAO charge is an atom's charge in our DFT code's intrinsic atomic orbitals.", "band_edges_eV": {"HSE06": {"amorphous InGaZnO₄": {"valence": 0.0, "conduction": 2.62}, "amorphous Al₂O₃": {"valence": 0.32, "conduction": 5.76}}, "HISS": {"amorphous InGaZnO₄": {"valence": 0.0, "conduction": 3.55}, "amorphous Al₂O₃": {"valence": 0.26, "conduction": 6.76}}, "TASK": {"amorphous InGaZnO₄": {"valence": 0.0, "conduction": 2.47}, "amorphous Al₂O₃": {"valence": 0.22, "conduction": 6.34}}, "r²SCAN": {"amorphous InGaZnO₄": {"valence": 0.0, "conduction": 1.51}, "amorphous Al₂O₃": {"valence": 0.29, "conduction": 4.67}}}, "binding_energy_eV": {"against 2 free H atoms": {"with both in charge 0": {"HSE06": 10.35, "HISS": 10.53}, "with both in charge −1": {"HSE06": 10.3, "HISS": 10.53, "r²SCAN": 10.49}, "at the valence edge": {"HSE06": 11.06, "HISS": 11.66, "r²SCAN": 10.39}, "at mid-gap": {"HSE06": 10.28, "HISS": 10.53, "r²SCAN": 9.62}, "at the conduction edge": {"HSE06": 7.66, "HISS": 7.08, "r²SCAN": 8.11}}, "against 2 separate atoms of interstitial H, as found at one place 5.2 Å into the amorphous Al₂O₃": {"at the valence edge, where HSE06 gives that the charge +1": {"HSE06": 0.72, "r²SCAN": 1.83}}}, "reaction_energy_at_mid-gap_eV": {"exchanging atoms with H₂ molecules": {"HSE06": -5.75, "HISS": -6.0, "r²SCAN": -4.95}}, "effect on the gap of amorphous InGaZnO₄": {"bare, it has a deep level in the gap; with the passivant, it has a deep level in the gap": ["HSE06", "HISS"], "bare, it has a deep level in the gap; with the passivant, it has the charge −1 across the gap, as a fixed charge or an ionised acceptor": ["TASK", "r²SCAN"]}, "lowest_held_charges_as_the_Fermi_level_rises_through_that_gap": {"bare": {"HSE06": ["0", "−1", "−3"], "HISS": ["0", "−1", "−3"], "TASK": ["0", "−1", "−3"], "r²SCAN": ["0", "−1", "−3"]}, "passivated": {"HSE06": ["+1", "0", "−1"], "HISS": ["+1", "0", "−1"], "TASK": ["−1"], "r²SCAN": ["−1"]}}, "charge_transition_levels_eV": {"bare": {"0/−1": {"HSE06": 0.77, "HISS": 1.26, "TASK": 0.0, "r²SCAN": 0.1}, "−1/−2, which are never the lowest together in HSE06": {"HSE06": 1.58, "HISS": 2.14, "TASK": 0.33, "r²SCAN": 0.73}, "−1/−3": {"HSE06": 1.3, "HISS": 1.83, "TASK": 0.16, "r²SCAN": 0.32}, "−2/−3, which are never the lowest together in HSE06": {"HSE06": 1.02, "HISS": 1.53, "TASK": -0.02, "r²SCAN": -0.09}}, "passivated": {"+1/0": {"HSE06": 0.7, "HISS": 1.12, "TASK": -0.55}, "0/−1": {"HSE06": 0.82, "HISS": 1.26, "TASK": -0.09}}}, "agreement_of_the_functionals": {"spread_of_the_binding_energy_at_mid-gap": "0.91 eV, or 9% of HSE06's binding energy", "all_give_the_reaction_with_the_elements_one_sign": true}, "bare_at_mid-gap_in_HSE06": [{"charge": "−3", "net_spin_moment_mu_B": 0, "atoms": [{"atom": "O113", "bonds_angstrom": {"Al169": 1.758, "Al146": 1.814, "Ga14": 1.891}, "bond_angles_degrees": [94.6, 123.4, 125.7], "iao_charge": -0.86, "iao_charge_in_the_clean_stack": -0.9}, {"atom": "O210", "bonds_angstrom": {"Al171": 1.795, "Al154": 1.811, "Al156": 1.896}, "bond_angles_degrees": [94.8, 97.4, 100.4], "iao_charge": -0.92, "iao_charge_in_the_clean_stack": -0.86}, {"atom": "O62", "bonds_angstrom": {"Al192": 1.832, "Al179": 1.837, "Ga14": 1.842}, "bond_angles_degrees": [116.0, 121.8, 122.2], "iao_charge": -0.82, "iao_charge_in_the_clean_stack": -0.89}, {"atom": "O115", "bonds_angstrom": {"Al157": 1.773, "Al146": 1.828, "Ga14": 1.897}, "bond_angles_degrees": [93.9, 108.4, 156.3], "iao_charge": -0.84, "iao_charge_in_the_clean_stack": -0.89}, {"atom": "Ga10", "bonds_angstrom": {"O104": 1.874, "O132": 1.877, "O81": 1.916, "O74": 2.077, "O263": 2.149}, "iao_charge": 0.97, "iao_charge_in_the_clean_stack": 0.95}, {"atom": "O129", "bonds_angstrom": {"Ga13": 1.871, "Zn53": 1.996, "Zn60": 2.004}, "bond_angles_degrees": [91.9, 95.3, 164.2], "iao_charge": -1.1, "iao_charge_in_the_clean_stack": -1.01}, {"atom": "Ga14", "bonds_angstrom": {"O62": 1.842, "O84": 1.863, "O113": 1.891, "O115": 1.897}, "bond_angles_degrees": [80.7, 93.1, 105.6, 109.7, 118.9, 144.5], "iao_charge": 1.18, "iao_charge_in_the_clean_stack": 1.07}, {"atom": "O138", "bonds_angstrom": {"Ga3": 1.903, "In38": 2.104, "Zn44": 2.109, "Zn59": 2.237}, "bond_angles_degrees": [91.2, 93.8, 99.6, 106.0, 119.3, 141.7], "iao_charge": -0.97, "iao_charge_in_the_clean_stack": -0.88}], "distances_across_the_defect_angstrom": {"O113–O115": 2.45, "O210–O62": 2.86, "O113–O210": 3.18, "O62–O115": 3.22, "O210–O115": 3.54, "O113–O62": 3.55}, "new_bonds_angstrom": {"Ga10–O74": 2.08, "Ga11–O264": 2.04, "Ga14–O62": 1.84, "Ga14–O113": 1.89, "Ga14–O115": 1.9, "In37–O218": 2.3, "In39–O117": 2.12, "Zn59–O138": 2.24}, "broken_bonds_angstrom": {"Ga10–O129": 2.79, "Ga14–O138": 4.38, "Ga14–O260": 3.01, "Ga14–O264": 4.4, "In22–O65": 3.16, "In25–O117": 2.73, "In37–O100": 3.03, "In39–O72": 3.22, "Zn41–O81": 2.51}, "largest_move_of_a_host_atom_angstrom": {"within 5 Å": 2.69, "beyond": 0.77}, "included_correction_for_periodic_images_eV": 0.43}], "passivated_in_HSE06": [{"charge": "+1", "net_spin_moment_mu_B": 0, "atoms": [{"atom": "H271", "bonds_angstrom": {"O115": 0.98}, "iao_charge": 0.4}, {"atom": "H272", "bonds_angstrom": {"O84": 0.997}, "iao_charge": 0.39}, {"atom": "O113", "bonds_angstrom": {"Al169": 1.699, "Al146": 1.701}, "bond_angles_degrees": [116.9], "iao_charge": -0.95, "iao_charge_in_the_clean_stack": -0.9}, {"atom": "O210", "bonds_angstrom": {"O62": 1.46, "Al154": 1.896, "Al171": 1.948}, "bond_angles_degrees": [89.4, 95.9, 114.1], "iao_charge": -0.42, "iao_charge_in_the_clean_stack": -0.86}, {"atom": "O62", "bonds_angstrom": {"O210": 1.46, "Al179": 1.871, "Al192": 1.958}, "bond_angles_degrees": [111.8, 120.3, 120.3], "iao_charge": -0.44, "iao_charge_in_the_clean_stack": -0.89}, {"atom": "O115", "bonds_angstrom": {"H271": 0.98, "Al146": 1.785, "Al157": 1.828}, "bond_angles_degrees": [104.0, 105.0, 149.6], "iao_charge": -0.77, "iao_charge_in_the_clean_stack": -0.89}, {"atom": "Ga7", "bonds_angstrom": {"O225": 1.843, "O102": 1.889, "O119": 1.958, "O117": 1.968, "O83": 2.088}, "iao_charge": 1.14, "iao_charge_in_the_clean_stack": 1.17}, {"atom": "O84", "bonds_angstrom": {"H272": 0.997, "Ga14": 1.816, "Zn59": 2.0}, "bond_angles_degrees": [105.3, 116.0, 124.7], "iao_charge": -0.87, "iao_charge_in_the_clean_stack": -0.89}], "distances_across_the_defect_angstrom": {"O210–O62": 1.46, "O113–O115": 2.7, "O113–O210": 3.08, "O113–O62": 3.34, "O210–O115": 3.64, "O62–O115": 3.95}, "new_bonds_angstrom": {"Ga7–O83": 2.09, "Ga7–O117": 1.97, "Ga8–O130": 2.11, "In25–O134": 2.38, "O62–O210": 1.46, "O84–H272": 1.0, "O115–H271": 0.98, "Al162–O239": 2.1}, "broken_bonds_angstrom": {"Ga7–O84": 3.48, "Al156–O210": 3.04, "Al180–O260": 2.63}, "largest_move_of_a_host_atom_angstrom": {"within 5 Å": 1.22, "beyond": 0.31}, "included_correction_for_periodic_images_eV": 0.04}, {"charge": "0", "net_spin_moment_mu_B": 1, "atoms": [{"atom": "H271", "bonds_angstrom": {"O210": 0.971}, "iao_charge": 0.41}, {"atom": "H272", "bonds_angstrom": {"O84": 0.987}, "iao_charge": 0.39}, {"atom": "O113", "bonds_angstrom": {"Al169": 1.722, "Al146": 1.73}, "bond_angles_degrees": [118.9], "iao_charge": -0.95, "iao_charge_in_the_clean_stack": -0.9}, {"atom": "O210", "bonds_angstrom": {"H271": 0.971, "Al171": 1.844, "Al154": 1.934, "Al156": 2.178}, "bond_angles_degrees": [88.6, 95.8, 97.0, 119.3, 121.0, 127.2], "iao_charge": -0.74, "iao_charge_in_the_clean_stack": -0.86}, {"atom": "O62", "bonds_angstrom": {"Al179": 1.786, "Al192": 1.807}, "bond_angles_degrees": [150.5], "iao_charge": -0.59, "iao_charge_in_the_clean_stack": -0.89}, {"atom": "O115", "bonds_angstrom": {"Al157": 1.768, "Al146": 1.811, "Ga14": 1.931}, "bond_angles_degrees": [91.5, 110.7, 155.9], "iao_charge": -0.86, "iao_charge_in_the_clean_stack": -0.89}, {"atom": "O216", "bonds_angstrom": {"Ga11": 1.863, "Al179": 1.91, "Zn47": 1.985}, "bond_angles_degrees": [93.2, 128.9, 135.0], "iao_charge": -0.84, "iao_charge_in_the_clean_stack": -0.97}, {"atom": "Ga7", "bonds_angstrom": {"O225": 1.859, "O117": 1.917, "O102": 1.919, "O119": 1.928, "O83": 2.112}, "iao_charge": 1.14, "iao_charge_in_the_clean_stack": 1.17}], "distances_across_the_defect_angstrom": {"O113–O115": 2.61, "O210–O62": 2.78, "O113–O210": 3.09, "O113–O62": 3.75, "O210–O115": 3.81, "O62–O115": 3.83}, "new_bonds_angstrom": {"Ga7–O83": 2.11, "Ga7–O117": 1.92, "Ga8–O130": 2.13, "Ga14–O115": 1.93, "In39–O117": 2.3, "O84–H272": 0.99, "O210–H271": 0.97}, "broken_bonds_angstrom": {"Ga7–O84": 3.52, "Ga14–O138": 2.95, "In25–O117": 3.01, "In31–O117": 2.83, "In39–O72": 2.79, "In40–O130": 2.52}, "largest_move_of_a_host_atom_angstrom": {"within 5 Å": 1.26, "beyond": 0.78}, "hirshfeld_spins": {"O62": 0.61, "O216": 0.29}, "hyperfine_couplings_MHz": [{"atom": "O62", "isotope": "O-17", "isotropic": -43.4, "principal_values": [-257.2, 62.7, 64.5]}, {"atom": "O216", "isotope": "O-17", "isotropic": -79.5, "principal_values": [-182.0, -28.5, -28.1]}, {"atom": "Ga11", "isotope": "Ga-69", "isotropic": -16.1, "principal_values": [-24.5, -22.5, -1.3]}, {"atom": "Al192", "isotope": "Al-27", "isotropic": -15.0, "principal_values": [-16.6, -16.1, -12.3]}], "localised_orbitals": [{"eV": 2.05, "spin": "down", "filling": 0.0, "share_on_the_near_atoms": 0.63, "largest_shares": {"O62": 0.58, "O216": 0.27}}], "included_correction_for_periodic_images_eV": 0.0}, {"charge": "−1", "net_spin_moment_mu_B": 0, "atoms": [{"atom": "H271", "bonds_angstrom": {"O210": 0.973}, "iao_charge": 0.41}, {"atom": "H272", "bonds_angstrom": {"O84": 0.984}, "iao_charge": 0.39}, {"atom": "O113", "bonds_angstrom": {"Al169": 1.719, "Al146": 1.729}, "bond_angles_degrees": [120.1], "iao_charge": -0.96, "iao_charge_in_the_clean_stack": -0.9}, {"atom": "O210", "bonds_angstrom": {"H271": 0.973, "Al171": 1.852, "Al154": 1.986, "Al156": 2.077}, "bond_angles_degrees": [91.7, 93.2, 98.6, 116.4, 118.3, 130.2], "iao_charge": -0.74, "iao_charge_in_the_clean_stack": -0.86}, {"atom": "O62", "bonds_angstrom": {"Al179": 1.759, "Al192": 1.769, "Al154": 1.977}, "bond_angles_degrees": [80.3, 122.0, 130.1], "iao_charge": -0.92, "iao_charge_in_the_clean_stack": -0.89}, {"atom": "O115", "bonds_angstrom": {"Al157": 1.77, "Al146": 1.808, "Ga14": 1.923}, "bond_angles_degrees": [91.4, 110.7, 155.5], "iao_charge": -0.86, "iao_charge_in_the_clean_stack": -0.89}, {"atom": "Ga7", "bonds_angstrom": {"O225": 1.858, "O117": 1.916, "O119": 1.928, "O102": 1.934, "O83": 2.106}, "iao_charge": 1.14, "iao_charge_in_the_clean_stack": 1.17}, {"atom": "O84", "bonds_angstrom": {"H272": 0.984, "Ga14": 1.804, "Zn59": 1.993}, "bond_angles_degrees": [105.0, 120.0, 120.5], "iao_charge": -0.85, "iao_charge_in_the_clean_stack": -0.89}], "distances_across_the_defect_angstrom": {"O210–O62": 2.6, "O113–O115": 2.61, "O113–O210": 3.03, "O113–O62": 3.63, "O62–O115": 3.76, "O210–O115": 3.86}, "new_bonds_angstrom": {"Ga7–O83": 2.11, "Ga7–O117": 1.92, "Ga8–O130": 2.12, "Ga14–O115": 1.92, "In25–O134": 2.42, "In39–O117": 2.23, "O62–Al154": 1.98, "O84–H272": 0.98, "Al162–O239": 2.17, "O210–H271": 0.97}, "broken_bonds_angstrom": {"Ga7–O84": 3.47, "Ga14–O138": 2.98, "In25–O117": 3.07, "In31–O117": 2.88, "In39–O72": 2.89, "In40–O130": 2.54}, "largest_move_of_a_host_atom_angstrom": {"within 5 Å": 1.24, "beyond": 0.78}, "localised_orbitals": [{"eV": 0.16, "spin": "both", "filling": 1.0, "share_on_the_near_atoms": 0.4, "largest_shares": {"O62": 0.33, "O216": 0.16, "O207": 0.1, "O215": 0.1}}], "included_correction_for_periodic_images_eV": 0.03, "near_atoms_angstrom": {"H271": [0.38, -0.52, 1.11], "O113": [1.18, 0.83, -0.27], "H272": [-0.09, 0.61, -1.57], "O210": [0.26, -1.3, 1.68], "O62": [-1.64, -1.45, -0.09], "O115": [-0.91, 2.19, 0.53], "O84": [-0.78, 0.97, -2.18], "Al146": [0.84, 2.46, 0.21], "Al169": [2.62, 0.47, -1.12], "Ga14": [-1.87, 1.94, -1.12], "O98": [-2.3, -0.11, 1.93], "O134": [0.5, -2.9, -0.69], "Al154": [-1.59, -2.02, 1.8], "Al179": [-1.25, -2.54, -1.41], "Al157": [-2.32, 1.67, 1.47], "Al171": [0.96, -2.92, 1.13], "Al192": [-3.2, -0.82, 0.45], "O105": [2.45, -0.97, -2.1], "O112": [-0.76, -1.87, -2.99], "O196": [0.09, 0.27, 3.81], "O225": [0.67, 3.64, -1.14], "Zn59": [-1.53, -0.19, -3.62], "Al156": [0.54, -1.52, 3.72], "O119": [2.83, 1.78, -2.35], "Ga7": [1.72, 3.32, -2.63], "O239": [2.34, -0.84, 3.9], "O102": [0.88, 2.8, -4.29], "O83": [3.48, 4.17, -1.83], "O117": [1.5, 5.08, -3.37]}}], "hydrogen's_vibrations_in_r²SCAN": {"charge": "−1", "stretches_with_only_that_bond's_atoms_moving_per_cm": [{"bond": "O84–H272", "length_angstrom": 0.987, "with_H": {"harmonic": 3321, "anharmonic_fundamental": 3041}, "with_D": {"harmonic": 2418, "anharmonic_fundamental": 2270}}], "harmonic_modes_of_its_H_with_all_other_atoms_held_per_cm": [722, 828, 951, 1118, 3227, 3406], "their_zero_point_energy_eV": {"H": 0.636, "D": 0.45}}, "higher_forms_with_the_passivant": {"charge +1": {"r²SCAN": [{"eV_higher": 0.44, "net_spin_moment_mu_B": 0, "new_bonds_angstrom": {"Ga7–O83": 2.05, "Ga7–O117": 2.01, "Ga8–O130": 2.13, "Ga14–O115": 1.94, "In25–O134": 2.43, "O62–O210": 1.51, "O84–H271": 1.0, "O196–H272": 0.97}, "broken_bonds_angstrom": {"Ga7–O84": 3.55, "Ga14–O138": 2.93, "O79–Al161": 2.46, "Al156–O210": 2.99}}, {"eV_higher": 0.5, "net_spin_moment_mu_B": 0, "new_bonds_angstrom": {"In25–O134": 2.36, "O62–O210": 1.5, "O113–H271": 0.98, "O115–H272": 1.04}, "broken_bonds_angstrom": {"In39–O72": 2.97, "Al156–O210": 2.96, "Al180–O260": 2.53}}, {"eV_higher": 2.26, "net_spin_moment_mu_B": 0, "new_bonds_angstrom": {"Ga14–O115": 1.96, "In37–O218": 2.4, "In39–O117": 2.25, "Zn44–O104": 2.29, "O62–Al154": 2.04, "O62–O210": 1.5, "O82–Al176": 2.09, "O139–Al141": 2.1, "Al192–O216": 2.12, "O196–H271": 0.97, "O270–H272": 0.98}, "broken_bonds_angstrom": {"Ga14–O138": 2.88, "In22–O65": 3.12, "In37–O100": 3.03, "In38–O104": 2.64, "In39–O72": 3.33, "O79–Al161": 2.5, "O82–Al149": 2.6, "Al156–O210": 2.83}}]}, "charge −1": {"r²SCAN": [{"eV_higher": 0.3, "net_spin_moment_mu_B": 0, "new_bonds_angstrom": {"Ga14–O115": 1.93, "In39–O117": 2.25, "O62–H272": 0.97, "O210–H271": 0.99}, "broken_bonds_angstrom": {"Ga14–O138": 2.95, "In39–O72": 3.15}}, {"eV_higher": 0.34, "net_spin_moment_mu_B": 0, "new_bonds_angstrom": {"Ga14–O115": 1.93, "In39–O117": 2.25, "O62–H272": 0.98, "O113–H271": 0.98}, "broken_bonds_angstrom": {"Ga14–O138": 2.99, "In25–O117": 2.51, "In39–O72": 3.13}}, {"eV_higher": 0.37, "net_spin_moment_mu_B": 0, "new_bonds_angstrom": {"Ga7–O83": 2.02, "Ga7–O117": 1.98, "Ga8–O130": 2.15, "Ga14–O115": 1.86, "Ga14–O225": 1.97, "In25–O134": 2.38, "O62–Al154": 2.03, "O84–H272": 0.97, "Al146–O213": 2.14, "O210–H271": 0.99}, "broken_bonds_angstrom": {"Ga7–O84": 3.43, "Ga14–O138": 3.32, "Ga14–O260": 2.68, "In31–O117": 2.72}}, {"eV_higher": 0.43, "net_spin_moment_mu_B": 0, "new_bonds_angstrom": {"Ga7–O83": 2.08, "Ga7–O117": 1.94, "Ga8–O130": 2.13, "Ga14–O115": 1.94, "In25–O134": 2.38, "In39–O117": 2.29, "O62–Al154": 2.09, "O84–H272": 0.97, "O113–H271": 1.0, "Al162–O239": 2.16}, "broken_bonds_angstrom": {"Ga7–O84": 3.53, "Ga14–O138": 2.91, "In25–O117": 3.01, "In31–O117": 2.75}}, {"eV_higher": 0.48, "net_spin_moment_mu_B": 0, "new_bonds_angstrom": {"Ga7–O83": 2.05, "Ga7–O117": 1.99, "Ga8–O130": 2.18, "Ga14–O115": 1.91, "In25–O134": 2.42, "O84–H272": 1.03, "O113–H271": 0.99}, "broken_bonds_angstrom": {"Ga7–O84": 3.63, "Ga14–O138": 3.08}}, {"eV_higher": 1.27, "net_spin_moment_mu_B": 0, "new_bonds_angstrom": {"Ga11–O264": 2.13, "Ga14–O62": 1.88, "Ga14–O115": 1.9, "In37–O218": 2.42, "In39–O117": 2.22, "Zn59–O138": 2.21, "O113–H271": 0.97, "O210–H272": 0.96}, "broken_bonds_angstrom": {"Ga14–O138": 3.46, "Ga14–O264": 3.47, "In22–O65": 3.02, "In37–O100": 2.85, "In39–O72": 3.22}}, {"eV_higher": 1.52, "net_spin_moment_mu_B": 0, "new_bonds_angstrom": {"Ga11–O264": 2.22, "Ga14–O62": 1.82, "Ga14–O113": 1.91, "Ga14–O115": 2.04, "In37–O218": 2.4, "In39–O117": 2.22, "Zn59–O138": 2.11, "O115–H272": 0.99, "Al146–O213": 1.99, "O210–H271": 0.97}, "broken_bonds_angstrom": {"Ga14–O138": 4.17, "Ga14–O260": 3.03, "Ga14–O264": 4.23, "In22–O65": 3.07, "In31–O117": 2.72, "In37–O100": 2.95, "In39–O72": 3.28}}]}}, "charges_tried_and_not_held_with_the_passivant": {"HSE06": {"+2": "the charge or a change of bonds went elsewhere in the stack"}, "r²SCAN": {"0": "the charge or a change of bonds went elsewhere in the stack"}}, "run_times": ["r²SCAN relaxation in our DFT code, 34 runs (270 to 271 atoms): 71 to 609 s each on 16 vCPUs (AMD EPYC).", "search of the defect's forms with the learned potential PET-MAD, 6 runs (269 to 271 atoms): 305 to 728 s each on 16 vCPUs (AMD EPYC, Intel Xeon).", "r²SCAN single point with a search for lower states in our DFT code, 5 runs (270 to 271 atoms): 123 to 155 s each on 16 vCPUs (AMD EPYC).", "r²SCAN rough single points on the proposed forms in our DFT code, 19 runs (269 to 271 atoms): 53 to 479 s each on 16 vCPUs (AMD EPYC, AMD EPYC 9755, Intel Xeon, Intel Xeon 6975P-C).", "r²SCAN relaxation in our DFT code, 59 runs (269 to 271 atoms): 12 to 44 s each on one H100.", "relaxations with a learned potential, and not DFT, 16 runs (269 to 271 atoms): 5 to 16 s each on one shared H100.", "r²SCAN single point with a search for lower states in our DFT code, 7 runs (269 to 271 atoms): 13 to 39 s each on one H100.", "HSE06 relaxation in our DFT code, 2 runs (270 to 271 atoms): 19 to 29 s each on one H200.", "HSE06 single point with a search for lower states in our DFT code (270 atoms): 35 s on one H200.", "HSE06 relaxation in our DFT code, 12 runs (269 to 271 atoms): 21 to 93 s each on one H100.", "HSE06 single point with a search for lower states in our DFT code, 8 runs (269 to 271 atoms): 37 to 55 s each on one H100.", "HISS single point with a search for lower states in our DFT code, 8 runs (269 to 271 atoms): 51 to 92 s each on one H100.", "TASK single point with a search for lower states in our DFT code, 7 runs (269 to 271 atoms): 13 to 20 s each on one H100.", "TASK single point with a search for lower states in our DFT code (270 atoms): 129 s on 16 vCPUs (AMD EPYC).", "r²SCAN displacements of hydrogen in our DFT code (271 atoms): 1,007 s on 16 vCPUs (AMD EPYC 9755).", "HSE06 relaxation in our DFT code (271 atoms): 598 s on 16 vCPUs (AMD EPYC).", "HSE06 relaxation in our DFT code (271 atoms): 389 s on 32 vCPUs (AMD EPYC).", "HSE06 single point with a search for lower states in our DFT code, 2 runs (271 atoms): 563 to 644 s each on 32 vCPUs (AMD EPYC)."]}